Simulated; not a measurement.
{"formula": "La6RuSn2", "space_group": "P-62m", "property": "orbital make-up of the electronic states", "method": {"name": "r²SCAN, with Löwdin's projections of the states", "program": "our DFT code", "known_error": "In our tests on 61 crystals, our DFT code and VASP agreed within 0.05 eV on a centre and 1 point on a share nine times in ten, but another choice of orbitals often changes a share by 10 to 60% of itself, and typically moves a centre by 0.1 eV, or by 0.3 for an early metal's d and 0.7 for a metal's p."}, "notes": ["Our DFT code projects the states on free atoms' orbitals, made orthogonal by Löwdin's method, and our own script averages over energy, so counts and shares are approximate.", "A shell's centre is the mean energy of the middle 80% of its filled states, over all its element's atoms, and its marks are the means around their 10% and 90% points. Its count includes its share of the bonds, so a formally empty shell has one too.", "Energies are from the Fermi level, and states are counted down to −12 eV, or −17 for La 5d, Sn 5s and Sn 5p. A shell may have gaps between its marks, so its centre is a mean and needn't be a level. Weight in a distant band can pull a mark far out, and the centre too.", "Densities of states are of both spins, and are converged to about 5%, except beside narrow peaks and in dips. Those at the Fermi level are averaged over about 0.1 eV, so beside a steep edge they take in its tail.", "The rest of the states lies in shells that aren't named, such as most elements' outer s, or in no orbital, as between the atoms. Most metals' empty p shells aren't projected on, so their neighbours' counts and shares take in part of that weight.", "The d shell of La is wide enough to take in part of the neighbours' states, so its weight in the filled states and at the Fermi level can be too high.", "The f shell of La is empty in the free atom, so its count is mixed in from other states, and its weight in the filled states and at the Fermi level depends much on the projection.", "These states are calculated without spin–orbit coupling, which would split Sn 5p.", "The remaining notes are on the crystal's structure and ground state.", "r²SCAN can give a metal moments that are too large, or that the real one lacks, and can choose the wrong order."], "values": {"filled_shells": {"La 5d": {"electrons_per_atom": 2.2, "centre_eV": -1.6, "lower_mark_eV": -4.0, "upper_mark_eV": -0.3}, "La 4f": {"electrons_per_atom": 0.2, "centre_eV": -1.33, "lower_mark_eV": -2.7, "upper_mark_eV": -0.2}, "Ru 4d": {"electrons_per_atom": 7.3, "centre_eV": -2.04, "lower_mark_eV": -2.7, "upper_mark_eV": -1.3}, "Sn 5s": {"electrons_per_atom": 1.3, "centre_eV": -7.14, "lower_mark_eV": -7.4, "upper_mark_eV": -6.6}, "Sn 5p": {"electrons_per_atom": 2.9, "centre_eV": -1.8, "lower_mark_eV": -2.7, "upper_mark_eV": -1.0}}, "states_at_the_fermi_level_per_eV_per_atom": 1.11, "mean_states_per_eV_per_atom_in_ranges_from_the_fermi_level": {"−1.5 to 0 eV": 0.79, "−0.3 to 0 eV": 0.77, "0 to 0.3 eV": 1.36, "0 to 1.5 eV": 1.36}, "shares_at_the_fermi_level_percent": {"La 5d": 69, "Ru 4d": 7, "La 4f": 7, "Sn 5p": 4, "the rest": 11}, "states_at_the_fermi_level_per_eV_per_atom_of_its_element": {"La 5d": 1.15, "La 4f": 0.12, "Ru 4d": 0.73, "Sn 5s": 0.024, "Sn 5p": 0.22}}, "structure": {"cell": {"a": 8.46, "c": 4.559}, "sites": [["La", "3f", 0.4183, 0, 0], ["La", "3g", 0.774, 0, 0.5], ["Ru", "1a", 0, 0, 0], ["Sn", "2d", "1/3", "2/3", 0.5]], "relaxed_in": "r²SCAN", "starting_structure": "a calculated one from the Alexandria database"}, "ground_state": {"method": "r²SCAN", "program": "our DFT code", "energy_above_hull_meV_per_atom": 58, "magnetic_order": "ferromagnetic", "kind_of_order_is_decided_in_this_method": false}, "notes_on_the_results": {"notes": ["Within 1.5 eV of the Fermi level the density of states, per eV and atom and averaged over about 0.1 eV, is highest (2.16) at the upper end of that range. Within 1.5 eV of the Fermi level it is lowest (0.37) at −1.00 eV."]}, "run_times": {"this_property": ["Our DFT code, r²SCAN single point with density of states, 3 runs (9 atoms, 1,215-point k-mesh for the density of states, spin-polarised): from 1.7 min (200 k-points) to 7.0 min (768 k-points) on 16 vCPUs (AMD EPYC), summing to 11 min."]}}